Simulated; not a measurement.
{"formula": "Tl3AgTe2", "space_group": "P2_1/c", "property": "spin–orbit splittings at the band edges", "method": {"name": "r²SCAN with spin–orbit coupling", "program": "dft", "known_error": "In our tests on 11 semiconductors with no atom heavier than tellurium, r²SCAN's split-off energies were typically 5% under the measured ones (in Carrier and Wei, arXiv:cond-mat/0403409), while its gaps are usually too narrow, and its spin splittings have had only one test against measurement (Sakano et al., arXiv:1205.3005)."}, "notes": ["The bands, and so the gap, were made self-consistent with spin–orbit coupling, with no atom moved.", "The crystal has an inversion, which with time reversal keeps every level twofold, so no band's spins are split.", "Coordinates of k are in the reciprocal axes of the conventional cell.", "The remaining notes are on the crystal's structure and ground state.", "r²SCAN+rVV10 puts Cu's and Ag's filled d levels too high, so such a compound's gap is typically 0.6 to 1.1 eV too narrow, and can close.", "With spin–orbit coupling a gap in r²SCAN+rVV10 is usually too narrow, so it needn't be nearer the real one than the gap without."], "caution": "The crystal's structure or ground state is in some doubt; see the notes after the results.", "structure": {"cell": {"a": 11.106, "b": 7.473, "c": 9.857, "beta": 116.29}, "sites": [["Tl", "4e", 0.0872, 0.2126, 0.1676], ["Tl", "4e", 0.2643, 0.0087, 0.5354], ["Tl", "4e", 0.2879, 0.0144, 0.9871], ["Ag", "4e", 0.4046, 0.6661, 0.8235], ["Te", "4e", 0.1251, 0.7316, 0.6897], ["Te", "4e", 0.4629, 0.2295, 0.3547]], "relaxed_in": "r²SCAN+rVV10", "starting_structure": "a measured one from the Crystallography Open Database"}, "values": {"r²SCAN_gap_without_the_coupling_eV": 0.77, "r²SCAN_gap_with_the_coupling_eV": 0.6, "valence_top_at": "near k = (0.5, 0.38, 0)", "conduction_bottom_at": "zone-boundary point k = (0.5, 0, 0)", "valence_spin_splitting_meV": 0, "valence_spin_splitting_coefficient_α_eV_Å": 0, "conduction_spin_splitting_meV": 0, "conduction_spin_splitting_coefficient_α_eV_Å": 0}, "ground_state": {"method": "r²SCAN+rVV10", "program": "dft", "energy_above_hull_meV_per_atom": 0, "magnetic_order": "none"}, "notes_on_the_results": {"notes": ["Without the coupling, neither edge is a threefold level that lies clear of the other bands, so no split-off energy is given.", "The remaining notes are on the crystal's structure and ground state.", "The ground state's band edges weren't searched for again with spin–orbit coupling, so its gap with that may be too wide."]}, "run_times": {"this_property": ["r²SCAN single point, 2 runs (24 atoms): 14 s (18 k-points) and 36 s (64 k-points) on 4 vCPUs.", "r²SCAN single point with band energies, 2 runs (24 atoms, 36 k-points): 57 s (bands at 49 k-points) and 83 s (bands at 75 k-points) on 4 vCPUs.", "r²SCAN single point with band energies (24 atoms, 36 k-points, bands at 31 k-points): 4 s on one H100 GPU.", "r²SCAN+SOC single point with band energies (24 atoms, 24 k-points, with a search for the band edges over many further k-points): 51 s on 16 vCPUs (AMD EPYC).", "Together these used 26 vCPU-minutes and 4 s of an H100."]}}